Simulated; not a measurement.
{"formula": "MgCO3", "space_group": "R-3c", "property": "point defect", "of": {"defect": "Fe on Mg's site"}, "method": {"name": "r²SCAN supercell at one k-point, searched from several starting structures in PBEsol, corrected for its size, and set against HSE06's band edges", "program": "VASP 6.6.1, with our DFT code for the band edges and the permittivity, and pydefect 0.10.1 for the correction", "known_error": "Twenty-nine levels of Ti to Cu, nearly all in tetrahedral semiconductors, were 0.2 eV from measured ones on average, but both in gaps of over 3.5 eV were 0.8 too high; formation energies were 0.5 eV off for Schottky and Frenkel pairs, nearly all in halides, and a like calculation of neutral oxygen vacancies was 0.8 eV off."}, "notes": ["Charges from +4 to −2 were calculated, in a supercell of 110 atoms whose images lie 10.3 Å apart. There, at one mean-value k-point, away from Γ, VASP relaxed 33 defect structures with PBEsol, and then, with r²SCAN, the best at each charge that the defect held. A relaxation stops, often at its first step in the second functional, once it is predicted to gain under 4 meV more in the first or 8 meV in the second, and that gain is counted. One that runs out of steps may have up to 50 meV left. The size correction (after Kumagai and Oba) uses a static permittivity of 5.5 to 7.1 by axis.", "An electron that might trap itself beside it wasn't sought. Only the nearest neighbours are listed, so longer bonds may be left out.", "The remaining notes are on the crystal's structure and ground state.", "The gap in r²SCAN is typically 20 to 30% too narrow, by our tests."], "caution": "Some of these results are doubtful; see the notes after them.", "values": {"stable_charges": null, "transition_levels": null, "formation_energy_with_fermi_level_at_valence_band_top_eV": null, "formation_energy_with_fermi_level_in_mid_gap_eV": null}, "structure": {"cell": {"a": 4.636, "c": 14.949}, "sites": [["Mg", "6b", 0, 0, 0], ["C", "6a", 0, 0, 0.25], ["O", "18e", 0.277, 0, 0.25]], "relaxed_in": "r²SCAN", "starting_structure": "a measured one from the Crystallography Open Database"}, "ground_state": {"method": "r²SCAN", "program": "our DFT code", "energy_above_hull_meV_per_atom": 0, "magnetic_order": "none"}, "notes_on_the_results": {"notes": ["The band edges are HSE06's, by our DFT code, 7.2 eV apart. Aligned by the mean electrostatic potential, HSE06's valence-band top lies 0.94 eV below r²SCAN's, and its conduction-band bottom 0.44 eV above r²SCAN's, whose gap is 5.78 eV with the supercell's settings. Unless it is said below, a deep level stays put while those edges move, so its depth changes by that edge's shift.", "The defect's levels aren't settled, since at a charge of +3 a run didn't finish or didn't settle.", "The study goes on without counting those runs of the defect, so none of the numbers below is settled. That leaves no calculated state at a charge of +3, though one there may be stable. It may lie far lower, so any formation energy below may be far too high, and any charge beyond those that were calculated is a guess. As the Fermi level rises through the gap, the defect's charge goes from +1 to 0, then −1. (+1/0) lies 2.79 eV above the valence-band top and 4.38 eV below the conduction-band bottom. (0/−1) lies 6.25 eV above the valence-band top and 0.91 eV below the conduction-band bottom.", "At a charge of 0, with four unpaired electrons and 94% of the atoms' spin on one Fe, it has 6 O at 2.12 to 2.15 Å, where Mg had 6 O at 2.10 Å. At a charge of −1, with three unpaired electrons and 96% of the atoms' spin on one Fe, it has 6 O at 2.21 Å, where Mg had 6 O at 2.10 Å. At a charge of +1, with five unpaired electrons and 86% of the atoms' spin on one Fe, it has 6 O at 2.04 Å, where Mg had 6 O at 2.10 Å.", "Formation energy, not settled: 0.18 eV with the Fermi level in mid-gap (−2.61 eV at the valence-band top and −0.73 eV at the conduction-band bottom), under the conditions of growth that favour the defect most, with chemical potentials, counted from the elements at 0 K, of −1.15 eV for Fe and −4.91 eV for Mg, in equilibrium with elemental C, solid CO₂ from the Materials Project and solid Fe₂O₃ from the Materials Project. Where the energy is below zero, the defect would form until it had moved the Fermi level.", "At a charge of +1 the defect can capture an electron from the conduction-band bottom, which frees 4.38 eV. Its luminescence isn't settled, since its levels aren't, so these numbers are only for information. The atoms then move, by 1.3 amu^½ Å in mass-weighted distance, and give 0.98 eV to phonons, so the emission peaks at 3.40 eV. Of that relaxation, 0.43 eV is the correction for the cell's size, mostly for the ions' polarisation beyond it. The motion and its forces are only those within the cell. By the forces that set off that motion, the phonons' mean energy is 107 meV, and so the Huang–Rhys factor is 9.2. That makes the band 0.76 eV wide at half its height in the cold, and 0.77 eV at 300 K. The two states' parabolas cross 3.0 eV up, which is the classical barrier to capture without light. Any error in HSE06's gap passes into these energies.", "At a charge of +4 and +2 at least one starting structure didn't settle, or rearranged the whole cell, and is left out. Where Fe has a partly filled d or f shell, its levels are less sure, since r²SCAN misplaces such a shell.", "The remaining notes are on the crystal's structure and ground state.", "Learned potentials relaxed some other structures of this formula and put them higher, and DFT didn't calculate them, so one may still be lower."]}, "run_times": {"this_property": ["Our DFT code, r²SCAN single point (10 atoms, 100 k-points): 6 s on 4 vCPUs (AMD EPYC).", "Our DFT code, HSE06 single point with band energies (10 atoms, 4×4×4 k-mesh, bands at 4 k-points): 15 s on 16 vCPUs (AMD EPYC).", "Our DFT code, r²SCAN single point with band energies (10 atoms, 200 k-points, bands at 4 k-points): 4 s on 4 vCPUs (AMD EPYC).", "Our DFT code, r²SCAN DFPT Γ-point phonons, permittivity and Born charges with their ground state (10 atoms, 100 k-points, further k-points of its own for the field's response): 9 s on 16 vCPUs (AMD EPYC).", "pydefect, finite-size charge corrections, 33 runs: 2 to 4 s each on 4 vCPUs (AMD EPYC), summing to 91 s.", "Its runs, timed or not, include those on the perfect crystal, and any on an element, but not those behind its hull of competing phases."]}}